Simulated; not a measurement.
{"formula": "Cu(O2)F2", "space_group": "C2/m", "property": "magnetic ordering temperature, exchange couplings and magnons", "method": {"name": "r²SCAN+rVV10 fit to collinear orders' energies, with a classical Monte Carlo", "program": "The DFT code and UppASD 6.0.2", "known_error": "Our tests had too few crystals with such spins to give its error."}, "notes": ["The couplings are from the energies of collinear orders, with the relaxed crystal held. 20 runs were made, in cells of up to 20 atoms. The k-meshes have 32 to 84 points. The order's distortion, which is averaged out of the structure, is left out of these runs too. It lowers the calculated order, so the model can understate that order's stability and its ordering temperature.", "The Curie–Weiss temperature is much rougher than an ordering temperature, and can have the wrong sign where couplings compete.", "With the same couplings, quantum spins S would have mean-field and Curie–Weiss temperatures (S + 1)/S times as large as these classical ones.", "The remaining notes are on the crystal's structure and ground state.", "A non-collinear magnetic order, of which none was calculated, may be lower.", "Without a U, the gap in r²SCAN+rVV10 of a compound with moments on an open d shell can be several times too narrow.", "r²SCAN+rVV10 can choose the wrong magnetic order, or give one to a crystal that really has none."], "caution": "Some of these results are doubtful; see the notes after them.", "values": {"neel_temperature_K": null}, "structure": {"cell": {"a": 6.14, "b": 2.887, "c": 7.361, "beta": 92.48}, "sites": [["Cu", "2a", 0, 0, 0], ["O", "4i", 0.0608, 0, 0.5664], ["F", "4i", 0.3577, 0, 0.8732]], "relaxed_in": "r²SCAN+rVV10", "starting_structure": "a calculated one from the Alexandria database"}, "ground_state": {"method": "r²SCAN+rVV10", "program": "dft", "energy_above_hull_meV_per_atom": 54, "magnetic_order": "antiferromagnetic"}, "notes_on_the_results": {"notes": ["The fit is too poor for any of the figures below to be given as a value. Such a misfit comes from couplings of more than two spins, from orbitals that are filled differently in different orders, or from longer couplings than could be fitted.", "They are fitted to E = −Σ J e·e over pairs of unit vectors, so a positive J favours parallel spins. There are 7 couplings, out to 7.4 Å, which take in those of longer bonds. Of the couplings, 6 are too small to tell from none, and taken as none. The fit misses the energies by 260 meV per spin, where those energies span 1100 meV per spin. The spins are Cu 3.0 μB, as their shares of the net moment when all are parallel.", "The chief couplings in meV, each with the first atom's number of such neighbours: Cu–Cu +259.8 (2 at 7.36 Å).", "All of one atom's couplings add up to: Cu +520 meV.", "In the model this order is stable against every small turn, so no spiral, canting or other order lies lower.", "In a classical Monte Carlo (UppASD) it orders at 42 K, against 2010 K in mean field. Its couplings of over a twentieth of the strongest join the spins only into chains. The Monte Carlo's figure then rests on what little holds the order together, and on the shape of the sample that was simulated, so it isn't given as a value. Whether and where the real crystal orders would also depend on quantum fluctuations and on the anisotropy, which is left out. The Curie–Weiss temperature is +2010 K for these classical spins.", "Magnons, by UppASD's linear spin-wave theory without anisotropy: their band is 693 meV wide, and a softer mode lies below the long waves, so no speed is given for them.", "The remaining notes are on the crystal's structure and ground state.", "In its magnetic order, a distortion strains the crystal by up to 0.3% and shifts atoms by up to 0.02 Å, which is averaged out in the structure that is given."]}, "run_times": {"this_property": ["r²SCAN+rVV10 single point, 14 runs (spin-polarised): from 5 s (20 atoms, 36 k-points) to 17 s (20 atoms, 48 k-points) on 16 vCPUs (Intel Xeon), summing to 2.2 min.", "r²SCAN+rVV10 single point, 6 runs (spin-polarised): from 9 s (10 atoms, 64 k-points) to 21 s (20 atoms, 32 k-points) on 4 vCPUs (Intel Xeon), summing to 75 s.", "UppASD, classical Heisenberg Monte Carlo temperature scan with the model's ground state and spin waves (2 spins and 2 couplings per cell, supercells of some thousands of spins): 23 s on 16 vCPUs (Intel Xeon).", "Together these used 46 vCPU-minutes."]}}